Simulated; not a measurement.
{"formula": "Fe4Ni5", "space_group": "I4/mmm", "property": "plasma frequency and Fermi velocity", "method": {"name": "r²SCAN", "program": "The DFT code and BoltzTraP2 26.3.1", "known_error": "In our tests on 28 metals, its plasma frequencies missed the measured ones by 13% in the median and were mostly too high, most of all in the magnets Fe and FeSn, at 1.7 and 2.6 times the measured."}, "notes": ["BoltzTraP2 interpolated the bands from 1292 irreducible k-points. The sums over the Fermi surface are at 300 K, without spin–orbit coupling. The plasma frequency is Drude's, unscreened. All electrons are taken to have one mean free path λ, which isn't calculated. Correlations that make electrons heavier are left out.", "These are the figures of the magnetic order that is given, and can change much with that order.", "The remaining notes are on the crystal's structure and ground state.", "r²SCAN puts the magnetic metals Cr, Fe and Co too low in energy beside many of their compounds, so one that has been made can seem unstable, most of all where that element is among its competing phases.", "r²SCAN can give a metal moments that are too large, or that the real one lacks, and can choose the wrong order."], "values": {"plasma_frequency_eV": 6.27, "rms_fermi_velocity_1e5_m_per_s": 4.06, "resistivity_times_mean_free_path_1e-16_ohm_m2": 9.17, "lowest_plasma_frequency_eV": 6.25, "highest_plasma_frequency_eV": 6.31, "resistivity_times_mean_free_path_along_best_axis_1e-16_ohm_m2": 7.19, "resistivity_times_mean_free_path_along_worst_axis_1e-16_ohm_m2": 10.6, "spin_polarisation_of_current_percent": 85}, "structure": {"cell": {"a": 7.621, "c": 3.467}, "sites": [["Fe", "8i", 0.3248, 0, 0], ["Ni", "2a", 0, 0, 0], ["Ni", "8h", 0.3353, 0.3353, 0]], "relaxed_in": "r²SCAN", "starting_structure": "a calculated one from the Alexandria database"}, "ground_state": {"method": "r²SCAN", "program": "dft", "energy_above_hull_meV_per_atom": 30, "magnetic_order": "ferromagnetic"}, "notes_on_the_results": {"notes": ["The plasma frequency is 6.25 eV in the ab plane and 6.31 along c, with a root mean square of 6.27.", "The resistivity times λ is 10.6 × 10⁻¹⁶ Ω m² in the ab plane and 7.19 along c, with a harmonic mean of 9.17.", "The mean plasma frequency is 6.02 eV for the majority spin and 1.73 eV for the minority spin, which add in squares. In these sums the two spins have 0.13 and 0.88 states per eV and atom, with root-mean-square velocities of 10.7 and 1.20 × 10⁵ m/s. With one relaxation time, the current's spin polarisation is 85%, in favour of the majority spin."]}, "run_times": {"this_property": ["r²SCAN single point with band energies, 11 runs (9 atoms, 1,029 k-points, spin-polarised): from 14 s (bands at 110 k-points) to 25 s (bands at 320 k-points) on 16 vCPUs (AMD EPYC), summing to 3.5 min.", "BoltzTraP2, band interpolation and Boltzmann transport, 4 runs (9 atoms): from 30 s (14 bands, 210 irreducible k-points) to 47 s (16 bands, 1,292 irreducible k-points) on 4 vCPUs (AMD EPYC), summing to 2.4 min.", "Together these used 66 vCPU-minutes."]}}